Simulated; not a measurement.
{"formula": "Rb2SeO4", "space_group": "Pnma", "property": "Bader charges", "method": {"name": "r²SCAN, with Bader's analysis of the density", "program": "our DFT code", "known_error": "In our tests on over 100 crystals, our DFT code's and VASP's mean charges of an element differed by 0.01 e in the median, and by about 0.3 e at most, in perchlorates, where our DFT code's match a calculation with all the electrons."}, "notes": ["A Bader charge is not an oxidation state: in a salt it's usually smaller, and in an alloy it also counts how the atoms share the space.", "Our own script averages the atoms' charges, and gives any maximum of the density on a bond between two like atoms of a non-metal or metalloid to those atoms.", "The remaining notes are on the crystal's structure and ground state.", "The gap in r²SCAN is typically 20 to 30% too narrow, by our tests."], "caution": "The crystal's structure or ground state is in some doubt; see the notes after the results.", "values": {"mean_charges_e": {"Rb": 0.89, "Se": 2.92, "O": -1.18}, "mean_basin_volumes_Å3": {"Rb": 25.8, "Se": 8.3, "O": 18.2}}, "structure": {"cell": {"a": 7.99, "b": 6.145, "c": 10.8}, "sites": [["Rb", "4c", 0.0107, 0.25, 0.2038], ["Rb", "4c", 0.3304, 0.25, 0.9111], ["Se", "4c", 0.2702, 0.25, 0.5791], ["O", "4c", 0.2001, 0.25, 0.435], ["O", "4c", 0.4759, 0.25, 0.5826], ["O", "8d", 0.1979, 0.0308, 0.6494]], "relaxed_in": "r²SCAN", "starting_structure": "a measured one from the Crystallography Open Database"}, "ground_state": {"method": "r²SCAN", "program": "our DFT code", "energy_above_hull_meV_per_atom": 0, "magnetic_order": "none"}, "notes_on_the_results": {"notes": ["The remaining notes are on the crystal's structure and ground state.", "Learned potentials relaxed some other structures of this formula and put them higher, and DFT didn't calculate them, so one may still be lower."]}, "run_times": {"this_property": ["Our DFT code, r²SCAN single point with Bader charges (28 atoms, 72 k-points): 13 s on 16 vCPUs (AMD EPYC)."]}}